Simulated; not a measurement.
{"formula": "FeIn(AsO4)2", "space_group": "I-4m2", "property": "infrared spectrum", "method": {"name": "r²SCAN+U (U = 2.5 eV on Fe), from the harmonic vibrations at Γ and the Born charges, with those charges from Berry phases, and with the electronic permittivity in HSE06", "program": "dft", "known_error": "In our tests of r²SCAN on 200 measured infrared and Raman lines of 41 crystals, half of the frequencies were within 1.6% and nine in ten within 7%, soft ones worst, but no intensity was compared with a measurement; none of those tests was on a magnet."}, "notes": ["In our tests HSE06's electronic permittivity was 5% below the measured one in MnO, and 7 to 25% below PBEsol+U's in four oxides.", "By symmetry, the optical modes are 4A1 + 2B1, seen in Raman spectra alone; 7B2 + 9E, seen in both Raman and infrared spectra; and 2A2, seen in neither.", "Only a few kinds of bond are examined in naming a mode's motion, so it may also stretch others.", "The magnetic order has less symmetry than the atoms, and the modes are averaged over its domains, so any splitting that it causes is left out.", "The lines are at their harmonic, transverse frequencies. Stability away from Γ wasn't calculated. Intensities are areas, averaged over directions and for a mole of the formula as it's written. A relative one has the largest as 100, and is null where symmetry forbids the line. Brackets give the direction of the field that is absorbed. Only the main shares of the kinetic energy are given.", "The remaining notes are on the crystal's structure and ground state.", "In our tests on oxides, the gap in r²SCAN with a U missed measured ones by 0.5 eV on average, and was about as often too wide as too narrow.", "r²SCAN+U can choose the wrong magnetic order, or give one to a crystal that really has none."], "values": {"infrared_active_lines": 16, "strongest_line_cm-1": 757, "its_intensity_km_per_mol": 3325, "total_intensity_km_per_mol": 9273, "highest_polar_longitudinal_frequency_cm-1": 951, "lines": [{"frequency_cm-1": 84, "symmetry": "A2", "relative_intensity": null, "raman_active": false, "kinetic_energy": "O 100%", "motion": "turns AsO₄ groups"}, {"frequency_cm-1": 117, "symmetry": "E (⊥ c)", "relative_intensity": 0, "raman_active": true, "kinetic_energy": "O 44%, In 25%, As 17%"}, {"frequency_cm-1": 129, "symmetry": "B2 (∥ c)", "relative_intensity": 5, "raman_active": true, "kinetic_energy": "Fe 62%, In 33%"}, {"frequency_cm-1": 147, "symmetry": "E (⊥ c)", "relative_intensity": 0, "raman_active": true, "kinetic_energy": "O 62%, As 33%", "motion": "shifts AsO₄ groups"}, {"frequency_cm-1": 191, "symmetry": "B2 (∥ c)", "relative_intensity": 38, "raman_active": true, "kinetic_energy": "O 40%, In 30%, Fe 19%", "motion": "stretches Fe–O"}, {"frequency_cm-1": 191, "symmetry": "E (⊥ c)", "relative_intensity": 42, "raman_active": true, "kinetic_energy": "Fe 62%, O 19%", "motion": "stretches Fe–O"}, {"frequency_cm-1": 201, "symmetry": "B1", "relative_intensity": null, "raman_active": true, "kinetic_energy": "O 100%", "motion": "bends AsO₄ groups"}, {"frequency_cm-1": 211, "symmetry": "A2", "relative_intensity": null, "raman_active": false, "kinetic_energy": "O 100%", "motion": "turns AsO₄ groups"}, {"frequency_cm-1": 257, "symmetry": "E (⊥ c)", "relative_intensity": 0, "raman_active": true, "kinetic_energy": "O 34%, In 32%, As 25%"}, {"frequency_cm-1": 278, "symmetry": "B2 (∥ c)", "relative_intensity": 2, "raman_active": true, "kinetic_energy": "As 61%, O 29%", "motion": "shifts AsO₄ groups"}, {"frequency_cm-1": 290, "symmetry": "E (⊥ c)", "relative_intensity": 18, "raman_active": true, "kinetic_energy": "O 67%, As 32%", "motion": "bends AsO₄ groups"}, {"frequency_cm-1": 328, "symmetry": "E (⊥ c)", "relative_intensity": 2, "raman_active": true, "kinetic_energy": "O 93%", "motion": "turns AsO₄ groups"}, {"frequency_cm-1": 345, "symmetry": "B1", "relative_intensity": null, "raman_active": true, "kinetic_energy": "O 100%", "motion": "bends AsO₄ groups"}, {"frequency_cm-1": 394, "symmetry": "A1", "relative_intensity": null, "raman_active": true, "kinetic_energy": "O 100%", "motion": "bends AsO₄ groups"}, {"frequency_cm-1": 426, "symmetry": "E (⊥ c)", "relative_intensity": 0, "raman_active": true, "kinetic_energy": "O 85%", "motion": "bends AsO₄ groups"}, {"frequency_cm-1": 446, "symmetry": "B2 (∥ c)", "relative_intensity": 19, "raman_active": true, "kinetic_energy": "O 55%, As 39%", "motion": "bends AsO₄ groups"}, {"frequency_cm-1": 482, "symmetry": "A1", "relative_intensity": null, "raman_active": true, "kinetic_energy": "O 100%", "motion": "bends AsO₄ groups"}, {"frequency_cm-1": 530, "symmetry": "B2 (∥ c)", "relative_intensity": 0, "raman_active": true, "kinetic_energy": "O 81%, As 18%", "motion": "bends AsO₄ groups"}, {"frequency_cm-1": 757, "symmetry": "E (⊥ c)", "relative_intensity": 100, "raman_active": true, "kinetic_energy": "O 81%, As 19%", "motion": "stretches As–O antisymmetrically"}, {"frequency_cm-1": 821, "symmetry": "B2 (∥ c)", "relative_intensity": 30, "raman_active": true, "kinetic_energy": "O 82%, As 18%", "motion": "stretches As–O antisymmetrically"}, {"frequency_cm-1": 845, "symmetry": "E (⊥ c)", "relative_intensity": 9, "raman_active": true, "kinetic_energy": "O 86%", "motion": "stretches As–O antisymmetrically"}, {"frequency_cm-1": 851, "symmetry": "A1", "relative_intensity": null, "raman_active": true, "kinetic_energy": "O 100%", "motion": "stretches As–O symmetrically"}, {"frequency_cm-1": 909, "symmetry": "B2 (∥ c)", "relative_intensity": 13, "raman_active": true, "kinetic_energy": "O 85%", "motion": "stretches As–O antisymmetrically"}, {"frequency_cm-1": 918, "symmetry": "A1", "relative_intensity": null, "raman_active": true, "kinetic_energy": "O 100%", "motion": "stretches As–O symmetrically"}]}, "structure": {"cell": {"a": 6.682, "c": 6.151}, "sites": [["Fe", "2a", 0, 0, 0], ["In", "2c", 0, 0.5, 0.25], ["As", "2b", 0, 0, 0.5], ["As", "2d", 0, 0.5, 0.75], ["O", "8i", 0.1832, 0, 0.6878], ["O", "8i", 0.3087, 0, 0.0694]], "relaxed_in": "r²SCAN+U (U = 2.5 eV on Fe)", "starting_structure": "a calculated one from the Alexandria database"}, "ground_state": {"method": "r²SCAN+U", "program": "dft", "energy_above_hull_meV_per_atom": 75, "magnetic_order": "antiferromagnetic"}, "notes_on_the_results": {"notes": ["The Born charges, as means over directions and each element's atoms, are 4.32 for Fe, 3.81 for In, 3.86 for As and −1.98 for O. A line's dipole needn't follow from the mean Born charges, since their principal values run from 2.96 to 5.01 for As and from −3.34 to −1.06 for O."]}, "run_times": {"this_property": ["r²SCAN+U finite-difference Γ-point phonons with their ground state (24 atoms, 48 k-points, spin-polarised): 7.5 min on 16 vCPUs (Intel Xeon).", "r²SCAN+U single point with Berry-phase polarisation, 21 runs (24 atoms, 75 k-points, spin-polarised): 16 to 67 s each on 16 vCPUs (Intel Xeon), summing to 14 min.", "HSE06 single point (24 atoms, 18 k-points, spin-polarised): 52 s on 16 vCPUs (Intel Xeon).", "HSE06 DFPT permittivity and Born charges with their ground state (24 atoms, 18 k-points, further k-points of its own for the field's response, spin-polarised): 4.4 min on 32 vCPUs (Intel Xeon).", "Together these used 8.3 vCPU-hours."]}}